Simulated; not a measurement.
{"material": "amorphous Sr₀.₉Mg₀.₁O₁ on GaN", "family": "amorphous insulators on GaN and silicon carbide", "design": {"channel": "GaN", "host": "Sr", "guest": "Mg", "share": 0.1, "nitrogen": 0}, "what": "one periodic stack of amorphous Sr₀.₉Mg₀.₁O₁ and GaN(0001), with two interfaces", "formula": "Ga120Mg5Sr49H18N120O63", "method": "Quenched from the melt with the learned potential PET-MAD, and partly relaxed in r²SCAN with the channel's inner planes held. The barriers use this stack's line-up, HSE06 edges for the channel, and dielectric-dependent PBE0 edges for the vibrating glass. The channel is two mirrored halves, whose backs are capped with hydrogen and face each other across a gap.", "check_against_measurements": {"summary": "Barriers for holes were compared with 18 photoemission values from three groups, mostly of simple oxides on GaN. A change of insulator within one group's values was 0.63 eV off, against 1.03 eV for predicting no change, but among the metal oxides alone it was hardly better than predicting no change. Barriers for electrons failed the same check (1.6 eV off, no better than no change), and oxynitrides, the interface's own dipole and the other properties are unchecked.", "properties": {"barrier for holes": {"bar": "missed, with an error in a change of 0.63 eV, where 0.5 was allowed and predicting no change gives 1.03", "least_change_taken_as_resolved": "0.65 eV"}}, "failed": {"barrier for electrons": "an error in a change of 1.63 eV, against a bar of 0.50 and 1.60 for predicting no change"}}, "known_limit": "Against 12 measured cases on GaN and SiC, ten of this method's conduction edges were within about 0.8 eV, as often high as low. MgO's was about 3 eV too low, and that of an oxide of Al and Ti 1.5 eV too high. So a change in the barrier for electrons between insulators was no better than predicting none.", "caveats": ["By our own rule, a cell is partly crystallised if its cations' strongest Bragg peak is over half a perfect crystal's. Glassy ones have 0.15 to 0.4 of it, and some lie between.", "The hybrid's gaps of these glasses can miss those of real films by about 2 eV either way. Silica's is 9.9 eV against a measured 8.9 (Afanas'ev and Stesmans, 2000), and MgO's barriers on GaN are 2.3 eV for holes and 0.1 for electrons, against a measured 1.2 and 2.8 (Supardan and colleagues, 2019)."], "quench_ps": 13.8, "partly_crystallised": false, "strongest_bragg_peak_of_the_cations": 0.305, "barriers_ev": {"electrons": 0.747, "holes": 0.412}, "r2scan_gap_at_one_k_point_ev": 0.722, "largest_force_left_ev_angstrom": 0.34, "structure_from_learned_potential": {"lattice_angstrom": [[9.567, 5.524, 0.0], [-9.567, 5.524, 0.0], [0.0, 0.0, 52.091]], "sites_fractional": [["Ga", 0.993, 0.5075, 0.5407], ["Ga", 0.1798, 0.8369, 0.5412], ["Ga", 0.9869, 0.983, 0.5404], ["Ga", 0.1645, 0.3324, 0.5309], ["Ga", 0.3225, 0.6512, 0.5415], ["Ga", 0.3261, 0.1752, 0.5412], ["Ga", 0.5117, 0.505, 0.5414], ["Ga", 0.6564, 0.8418, 0.5415], ["Ga", 0.4996, 0.9982, 0.5322], ["Ga", 0.6537, 0.3169, 0.541], ["Ga", 0.8325, 0.6672, 0.5317], ["Ga", 0.8469, 0.1715, 0.5403], ["N", 0.1653, 0.6656, 0.5273], ["N", 0.3357, 0.0107, 0.5268], ["N", 0.153, 0.1568, 0.5262], ["N", 0.3399, 0.4961, 0.5264], ["N", 0.4851, 0.8226, 0.5259], ["N", 0.4974, 0.3329, 0.5274], ["N", 0.668, 0.6779, 0.5267], ["N", 0.8294, 0.9979, 0.5271], ["N", 0.6735, 0.1631, 0.5263], ["N", 0.8191, 0.4908, 0.5265], ["N", 0.008, 0.8294, 0.526], ["N", 0.0016, 0.3445, 0.5257], ["Ga", 0.1668, 0.6667, 0.4899], ["Ga", 0.3317, 0.0014, 0.4887], ["Ga", 0.1652, 0.1632, 0.4884], ["Ga", 0.3367, 0.5021, 0.4885], ["Ga", 0.4983, 0.8301, 0.4884], ["Ga", 0.4998, 0.3335, 0.4899], ["Ga", 0.6647, 0.6682, 0.4887], ["Ga", 0.8326, 0.9995, 0.4897], ["Ga", 0.6694, 0.168, 0.4885], ["Ga", 0.8316, 0.4968, 0.4886], ["Ga", 0.0032, 0.8348, 0.4884], ["Ga", 0.998, 0.3348, 0.4881], ["N", 0.0, 0.5, 0.4765], ["N", 0.1667, 0.8333, 0.4765], ["N", 0.0, 0.0, 0.4765], ["N", 0.1667, 0.3333, 0.4765], ["N", 0.3333, 0.6667, 0.4765], ["N", 0.3333, 0.1667, 0.4765], ["N", 0.5, 0.5, 0.4765], ["N", 0.6667, 0.8333, 0.4765], ["N", 0.5, 0.0, 0.4765], ["N", 0.6667, 0.3333, 0.4765], ["N", 0.8333, 0.6667, 0.4765], ["N", 0.8333, 0.1667, 0.4765], ["Ga", 0.0, 0.5, 0.4389], ["Ga", 0.1667, 0.8333, 0.4389], ["Ga", 0.0, 0.0, 0.4389], ["Ga", 0.1667, 0.3333, 0.4389], ["Ga", 0.3333, 0.6667, 0.4389], ["Ga", 0.3333, 0.1667, 0.4389], ["Ga", 0.5, 0.5, 0.4389], ["Ga", 0.6667, 0.8333, 0.4389], ["Ga", 0.5, 0.0, 0.4389], ["Ga", 0.6667, 0.3333, 0.4389], ["Ga", 0.8333, 0.6667, 0.4389], ["Ga", 0.8333, 0.1667, 0.4389], ["N", 0.1667, 0.6667, 0.4266], ["N", 0.3333, 1.0, 0.4266], ["N", 0.1667, 0.1667, 0.4266], ["N", 0.3333, 0.5, 0.4266], ["N", 0.5, 0.8333, 0.4266], ["N", 0.5, 0.3333, 0.4266], ["N", 0.6667, 0.6667, 0.4266], ["N", 0.8333, 1.0, 0.4266], ["N", 0.6667, 0.1667, 0.4266], ["N", 0.8333, 0.5, 0.4266], ["N", 0.0, 0.8333, 0.4266], ["N", 1.0, 0.3333, 0.4266], ["Ga", 0.1667, 0.6667, 0.3891], ["Ga", 0.3333, 1.0, 0.3891], ["Ga", 0.1667, 0.1667, 0.3891], ["Ga", 0.3333, 0.5, 0.3891], ["Ga", 0.5, 0.8333, 0.3891], ["Ga", 0.5, 0.3333, 0.3891], ["Ga", 0.6667, 0.6667, 0.3891], ["Ga", 0.8333, 1.0, 0.3891], ["Ga", 0.6667, 0.1667, 0.3891], ["Ga", 0.8333, 0.5, 0.3891], ["Ga", 0.0, 0.8333, 0.3891], ["Ga", 1.0, 0.3333, 0.3891], ["N", 0.0, 0.5, 0.3768], ["N", 0.1667, 0.8333, 0.3768], ["N", 0.0, 0.0, 0.3768], ["N", 0.1667, 0.3333, 0.3768], ["N", 0.3333, 0.6667, 0.3768], ["N", 0.3333, 0.1667, 0.3768], ["N", 0.5, 0.5, 0.3768], ["N", 0.6667, 0.8333, 0.3768], ["N", 0.5, 0.0, 0.3768], ["N", 0.6667, 0.3333, 0.3768], ["N", 0.8333, 0.6667, 0.3768], ["N", 0.8333, 0.1667, 0.3768], ["Ga", 0.0, 0.5, 0.3392], ["Ga", 0.1667, 0.8333, 0.3392], ["Ga", 0.0, 0.0, 0.3392], ["Ga", 0.1667, 0.3333, 0.3392], ["Ga", 0.3333, 0.6667, 0.3392], ["Ga", 0.3333, 0.1667, 0.3392], ["Ga", 0.5, 0.5, 0.3392], ["Ga", 0.6667, 0.8333, 0.3392], ["Ga", 0.5, 0.0, 0.3392], ["Ga", 0.6667, 0.3333, 0.3392], ["Ga", 0.8333, 0.6667, 0.3392], ["Ga", 0.8333, 0.1667, 0.3392], ["N", 0.1667, 0.6667, 0.3269], ["N", 0.3333, 1.0, 0.3269], ["N", 0.1667, 0.1667, 0.3269], ["N", 0.3333, 0.5, 0.3269], ["N", 0.5, 0.8333, 0.3269], ["N", 0.5, 0.3333, 0.3269], ["N", 0.6667, 0.6667, 0.3269], ["N", 0.8333, 1.0, 0.3269], ["N", 0.6667, 0.1667, 0.3269], ["N", 0.8333, 0.5, 0.3269], ["N", 0.0, 0.8333, 0.3269], ["N", 1.0, 0.3333, 0.3269], ["H", 0.3333, 1.0, 0.3073], ["H", 0.1667, 0.1667, 0.3073], ["H", 0.3333, 0.5, 0.3073], ["H", 0.5, 0.8333, 0.3073], ["H", 0.6667, 0.6667, 0.3073], ["H", 0.6667, 0.1667, 0.3073], ["H", 0.8333, 0.5, 0.3073], ["H", 0.0, 0.8333, 0.3073], ["H", 1.0, 0.3333, 0.3073], ["Ga", 0.02, 0.5013, 0.0011], ["Ga", 0.1646, 0.8365, 0.9993], ["Ga", 0.9996, 0.9982, 0.9994], ["Ga", 0.1779, 0.3333, 0.9967], ["Ga", 0.31, 0.6558, 0.0011], ["Ga", 0.3375, 0.1739, 0.0084], ["Ga", 0.5053, 0.5214, 0.001], ["Ga", 0.6457, 0.8081, 0.0021], ["Ga", 0.4928, 0.9963, 0.9973], ["Ga", 0.6718, 0.3321, 0.9973], ["Ga", 0.8412, 0.6689, 0.9993], ["Ga", 0.8277, 0.1561, 0.9991], ["N", 0.1632, 0.6763, 0.0154], ["N", 0.3338, 0.0035, 0.0127], ["N", 0.1659, 0.1667, 0.0131], ["N", 0.3311, 0.5004, 0.0127], ["N", 0.4867, 0.8264, 0.0112], ["N", 0.5063, 0.3454, 0.0103], ["N", 0.677, 0.6634, 0.0152], ["N", 0.822, 0.9853, 0.0111], ["N", 0.6626, 0.1627, 0.0114], ["N", 0.8424, 0.4974, 0.0101], ["N", 0.0011, 0.8359, 0.0128], ["N", 0.0028, 0.3235, 0.0107], ["Ga", 0.1661, 0.6681, 0.0514], ["Ga", 0.3332, 0.9974, 0.0504], ["Ga", 0.1639, 0.1667, 0.0506], ["Ga", 0.3323, 0.4995, 0.05], ["Ga", 0.4979, 0.8331, 0.0494], ["Ga", 0.5044, 0.3379, 0.0501], ["Ga", 0.669, 0.6669, 0.0513], ["Ga", 0.832, 0.9979, 0.0492], ["Ga", 0.6662, 0.166, 0.0489], ["Ga", 0.835, 0.5002, 0.0487], ["Ga", 0.0001, 0.8334, 0.0496], ["Ga", 0.0003, 0.3314, 0.049], ["N", 0.0, 0.5, 0.0621], ["N", 0.1667, 0.8333, 0.0621], ["N", 0.0, 0.0, 0.0621], ["N", 0.1667, 0.3333, 0.0621], ["N", 0.3333, 0.6667, 0.0621], ["N", 0.3333, 0.1667, 0.0621], ["N", 0.5, 0.5, 0.0621], ["N", 0.6667, 0.8333, 0.0621], ["N", 0.5, 0.0, 0.0621], ["N", 0.6667, 0.3333, 0.0621], ["N", 0.8333, 0.6667, 0.0621], ["N", 0.8333, 0.1667, 0.0621], ["Ga", 0.0, 0.5, 0.0997], ["Ga", 0.1667, 0.8333, 0.0997], ["Ga", 0.0, 0.0, 0.0997], ["Ga", 0.1667, 0.3333, 0.0997], ["Ga", 0.3333, 0.6667, 0.0997], ["Ga", 0.3333, 0.1667, 0.0997], ["Ga", 0.5, 0.5, 0.0997], ["Ga", 0.6667, 0.8333, 0.0997], ["Ga", 0.5, 0.0, 0.0997], ["Ga", 0.6667, 0.3333, 0.0997], ["Ga", 0.8333, 0.6667, 0.0997], ["Ga", 0.8333, 0.1667, 0.0997], ["N", 0.1667, 0.6667, 0.112], ["N", 0.3333, 1.0, 0.112], ["N", 0.1667, 0.1667, 0.112], ["N", 0.3333, 0.5, 0.112], ["N", 0.5, 0.8333, 0.112], ["N", 0.5, 0.3333, 0.112], ["N", 0.6667, 0.6667, 0.112], ["N", 0.8333, 1.0, 0.112], ["N", 0.6667, 0.1667, 0.112], ["N", 0.8333, 0.5, 0.112], ["N", 0.0, 0.8333, 0.112], ["N", 1.0, 0.3333, 0.112], ["Ga", 0.1667, 0.6667, 0.1496], ["Ga", 0.3333, 1.0, 0.1496], ["Ga", 0.1667, 0.1667, 0.1496], ["Ga", 0.3333, 0.5, 0.1496], ["Ga", 0.5, 0.8333, 0.1496], ["Ga", 0.5, 0.3333, 0.1496], ["Ga", 0.6667, 0.6667, 0.1496], ["Ga", 0.8333, 1.0, 0.1496], ["Ga", 0.6667, 0.1667, 0.1496], ["Ga", 0.8333, 0.5, 0.1496], ["Ga", 0.0, 0.8333, 0.1496], ["Ga", 1.0, 0.3333, 0.1496], ["N", 0.0, 0.5, 0.1619], ["N", 0.1667, 0.8333, 0.1619], ["N", 0.0, 0.0, 0.1619], ["N", 0.1667, 0.3333, 0.1619], ["N", 0.3333, 0.6667, 0.1619], ["N", 0.3333, 0.1667, 0.1619], ["N", 0.5, 0.5, 0.1619], ["N", 0.6667, 0.8333, 0.1619], ["N", 0.5, 0.0, 0.1619], ["N", 0.6667, 0.3333, 0.1619], ["N", 0.8333, 0.6667, 0.1619], ["N", 0.8333, 0.1667, 0.1619], ["Ga", 0.0, 0.5, 0.1994], ["Ga", 0.1667, 0.8333, 0.1994], ["Ga", 0.0, 0.0, 0.1994], ["Ga", 0.1667, 0.3333, 0.1994], ["Ga", 0.3333, 0.6667, 0.1994], ["Ga", 0.3333, 0.1667, 0.1994], ["Ga", 0.5, 0.5, 0.1994], ["Ga", 0.6667, 0.8333, 0.1994], ["Ga", 0.5, 0.0, 0.1994], ["Ga", 0.6667, 0.3333, 0.1994], ["Ga", 0.8333, 0.6667, 0.1994], ["Ga", 0.8333, 0.1667, 0.1994], ["N", 0.1667, 0.6667, 0.2117], ["N", 0.3333, 1.0, 0.2117], ["N", 0.1667, 0.1667, 0.2117], ["N", 0.3333, 0.5, 0.2117], ["N", 0.5, 0.8333, 0.2117], ["N", 0.5, 0.3333, 0.2117], ["N", 0.6667, 0.6667, 0.2117], ["N", 0.8333, 1.0, 0.2117], ["N", 0.6667, 0.1667, 0.2117], ["N", 0.8333, 0.5, 0.2117], ["N", 0.0, 0.8333, 0.2117], ["N", 1.0, 0.3333, 0.2117], ["H", 0.3333, 1.0, 0.2313], ["H", 0.1667, 0.1667, 0.2313], ["H", 0.3333, 0.5, 0.2313], ["H", 0.5, 0.8333, 0.2313], ["H", 0.6667, 0.6667, 0.2313], ["H", 0.6667, 0.1667, 0.2313], ["H", 0.8333, 0.5, 0.2313], ["H", 0.0, 0.8333, 0.2313], ["H", 1.0, 0.3333, 0.2313], ["O", 0.9192, 0.2071, 0.5729], ["Sr", 0.7033, 0.4147, 0.7708], ["Sr", 0.4399, 0.4086, 0.7201], ["O", 0.2873, 0.5815, 0.5744], ["O", 0.556, 0.6151, 0.8404], ["O", 0.4175, 0.0657, 0.8279], ["Sr", 0.8149, 0.3115, 0.7161], ["Sr", 0.014, 0.2032, 0.9398], ["O", 0.0327, 0.4485, 0.6334], ["Sr", 0.2651, 0.206, 0.6518], ["O", 0.128, 0.3369, 0.694], ["O", 0.6602, 0.3185, 0.9622], ["Sr", 0.6435, 0.8516, 0.8305], ["O", 0.8579, 0.1534, 0.7448], ["O", 0.1598, 0.5499, 0.9734], ["O", 0.3771, 0.0953, 0.6267], ["O", 0.2053, 0.5608, 0.8451], ["Sr", 0.4058, 0.9135, 0.9117], ["O", 0.7253, 0.7786, 0.6244], ["Sr", 0.0034, 0.111, 0.8199], ["Sr", 0.2485, 0.0648, 0.9481], ["Sr", 0.0417, 0.9375, 0.8824], ["Sr", 0.7638, 0.044, 0.8832], ["Mg", 0.6543, 0.1441, 0.9505], ["O", 0.545, 0.5983, 0.9112], ["Sr", 0.4239, 0.9492, 0.7869], ["Sr", 0.6532, 0.5093, 0.9413], ["O", 0.2366, 0.1955, 0.7454], ["Sr", 0.1033, 0.3191, 0.7461], ["O", 0.0823, 0.9961, 0.792], ["O", 0.6258, 0.3614, 0.728], ["Sr", 0.3329, 0.1848, 0.792], ["O", 0.3425, 0.4273, 0.627], ["O", 0.1691, 0.8432, 0.9647], ["O", 0.7121, 0.1063, 0.6281], ["Sr", 0.5008, 0.0115, 0.5981], ["O", 0.575, 0.538, 0.5747], ["O", 0.9624, 0.8813, 0.7324], ["O", 0.244, 0.8688, 0.5747], ["O", 0.9149, 0.0047, 0.9116], ["Sr", 0.8295, 0.6257, 0.7189], ["Sr", 0.443, 0.1175, 0.7198], ["Sr", 0.2801, 0.8183, 0.8428], ["O", 0.813, 0.1337, 0.9643], ["Sr", 0.6911, 0.3131, 0.8948], ["O", 0.9347, 0.5189, 0.7492], ["Sr", 0.7649, 0.9167, 0.7272], ["O", 0.5499, 0.6659, 0.9733], ["Mg", 0.9183, 0.5404, 0.6461], ["O", 0.1376, 0.9791, 0.6735], ["O", 0.2878, 0.2069, 0.5742], ["O", 0.6112, 0.2429, 0.5738], ["O", 0.0515, 0.7582, 0.8591], ["O", 0.7375, 0.4497, 0.6258], ["Sr", 0.7174, 0.6284, 0.8764], ["Sr", 0.2479, 0.5208, 0.6576], ["O", 0.611, 0.1062, 0.6908], ["O", 0.8827, 0.227, 0.805], ["Sr", 0.6148, 0.9339, 0.6612], ["Sr", 0.1672, 0.6901, 0.7553], ["O", 0.8367, 0.5513, 0.909], ["Sr", 0.9335, 0.2111, 0.6572], ["O", 0.9459, 0.9067, 0.5729], ["Sr", 0.0278, 0.487, 0.8063], ["O", 0.6014, 0.3828, 0.8582], ["O", 0.9583, 0.537, 0.5738], ["O", 0.2824, 0.9451, 0.7518], ["O", 0.2517, 0.5254, 0.7732], ["Mg", 0.1206, 0.982, 0.7557], ["Sr", 0.6929, 0.245, 0.8284], ["Sr", 0.8167, 0.6576, 0.5976], ["O", 0.8535, 0.4935, 0.6817], ["Sr", 0.4979, 0.3369, 0.602], ["O", 0.17, 0.741, 0.8006], ["O", 0.6415, 0.1021, 0.9147], ["O", 0.8422, 0.2845, 0.8687], ["Sr", 0.3959, 0.622, 0.8774], ["O", 0.619, 0.8955, 0.7848], ["O", 0.3793, 0.7625, 0.6387], ["Sr", 0.1533, 0.9937, 0.5991], ["O", 0.2286, 0.6377, 0.9109], ["Sr", 0.4949, 0.6638, 0.6045], ["Sr", 0.9085, 0.8556, 0.6554], ["O", 0.0181, 0.0221, 0.9648], ["O", 0.4749, 0.9971, 0.9627], ["Sr", 0.2557, 0.8851, 0.6539], ["O", 0.0422, 0.1212, 0.6268], ["Sr", 0.8226, 0.9952, 0.5999], ["Sr", 0.3475, 0.5638, 0.9428], ["Sr", 0.3706, 0.1888, 0.8601], ["O", 0.0284, 0.7388, 0.6304], ["O", 0.8394, 0.6799, 0.9644], ["Sr", 0.0357, 0.6397, 0.9416], ["O", 0.241, 0.2461, 0.8323], ["Sr", 0.1605, 0.3246, 0.5949], ["O", 0.2787, 0.0423, 0.9027], ["O", 0.838, 0.9872, 0.6829], ["Sr", 0.5159, 0.6479, 0.7697], ["O", 0.8046, 0.5115, 0.8146], ["O", 0.6133, 0.1775, 0.7813], ["Sr", 0.6181, 0.2931, 0.6639], ["O", 0.6155, 0.6558, 0.7304], ["O", 0.5104, 0.4449, 0.7928], ["O", 0.5108, 0.8663, 0.8683], ["O", 0.8628, 0.9203, 0.8502], ["O", 0.2384, 0.3288, 0.9633], ["Mg", 0.6178, 0.4878, 0.8251], ["Sr", 0.0868, 0.0913, 0.7046], ["Sr", 0.793, 0.8632, 0.9467], ["O", 0.6101, 0.8789, 0.5736], ["Sr", 0.1582, 0.6571, 0.601], ["O", 0.4132, 0.2619, 0.687], ["Sr", 0.8259, 0.3248, 0.6001], ["Sr", 0.0277, 0.5378, 0.8759], ["Sr", 0.9797, 0.7734, 0.8146], ["Sr", 0.3228, 0.4736, 0.8175], ["Mg", 0.7534, 0.1157, 0.7768]]}, "structure_after_r2scan": {"lattice_angstrom": [[9.567, 5.524, 0.0], [-9.567, 5.524, 0.0], [0.0, 0.0, 52.091]], "sites_fractional": [["Ga", 0.9968, 0.5116, 0.5405], ["Ga", 0.182, 0.8395, 0.541], ["Ga", 0.9912, 0.9855, 0.5405], ["Ga", 0.1662, 0.3334, 0.5318], ["Ga", 0.3253, 0.6539, 0.5411], ["Ga", 0.3301, 0.1779, 0.5409], ["Ga", 0.5154, 0.5072, 0.5411], ["Ga", 0.6605, 0.844, 0.5408], ["Ga", 0.5014, 1.0, 0.5332], ["Ga", 0.6571, 0.3192, 0.5407], ["Ga", 0.834, 0.6676, 0.5332], ["Ga", 0.8496, 0.1736, 0.54], ["N", 0.1686, 0.6688, 0.527], ["N", 0.3387, 0.0131, 0.5265], ["N", 0.156, 0.1589, 0.5261], ["N", 0.3418, 0.4973, 0.5264], ["N", 0.4881, 0.8253, 0.5259], ["N", 0.5009, 0.3355, 0.527], ["N", 0.6712, 0.6801, 0.5264], ["N", 0.8337, 0.0003, 0.5269], ["N", 0.6755, 0.164, 0.5262], ["N", 0.8219, 0.4926, 0.5263], ["N", 0.009, 0.83, 0.5261], ["N", 0.0047, 0.3474, 0.5255], ["Ga", 0.1671, 0.6671, 0.4898], ["Ga", 0.3325, 0.0018, 0.4889], ["Ga", 0.1652, 0.1635, 0.4886], ["Ga", 0.3368, 0.502, 0.4888], ["Ga", 0.4983, 0.8306, 0.4887], ["Ga", 0.5001, 0.3338, 0.4898], ["Ga", 0.6658, 0.6687, 0.4889], ["Ga", 0.8332, 0.9998, 0.4897], ["Ga", 0.6694, 0.1679, 0.4887], ["Ga", 0.8317, 0.4974, 0.4888], ["Ga", 0.0029, 0.8343, 0.4887], ["Ga", 0.9988, 0.3354, 0.4884], ["N", 0.0, 0.5, 0.4765], ["N", 0.1667, 0.8333, 0.4765], ["N", 0.0, 0.0, 0.4765], ["N", 0.1667, 0.3333, 0.4765], ["N", 0.3333, 0.6667, 0.4765], ["N", 0.3333, 0.1667, 0.4765], ["N", 0.5, 0.5, 0.4765], ["N", 0.6667, 0.8333, 0.4765], ["N", 0.5, 0.0, 0.4765], ["N", 0.6667, 0.3333, 0.4765], ["N", 0.8333, 0.6667, 0.4765], ["N", 0.8333, 0.1667, 0.4765], ["Ga", 0.0, 0.5, 0.4389], ["Ga", 0.1667, 0.8333, 0.4389], ["Ga", 0.0, 0.0, 0.4389], ["Ga", 0.1667, 0.3333, 0.4389], ["Ga", 0.3333, 0.6667, 0.4389], ["Ga", 0.3333, 0.1667, 0.4389], ["Ga", 0.5, 0.5, 0.4389], ["Ga", 0.6667, 0.8333, 0.4389], ["Ga", 0.5, 0.0, 0.4389], ["Ga", 0.6667, 0.3333, 0.4389], ["Ga", 0.8333, 0.6667, 0.4389], ["Ga", 0.8333, 0.1667, 0.4389], ["N", 0.1667, 0.6667, 0.4266], ["N", 0.3333, 1.0, 0.4266], ["N", 0.1667, 0.1667, 0.4266], ["N", 0.3333, 0.5, 0.4266], ["N", 0.5, 0.8333, 0.4266], ["N", 0.5, 0.3333, 0.4266], ["N", 0.6667, 0.6667, 0.4266], ["N", 0.8333, 1.0, 0.4266], ["N", 0.6667, 0.1667, 0.4266], ["N", 0.8333, 0.5, 0.4266], ["N", 0.0, 0.8333, 0.4266], ["N", 1.0, 0.3333, 0.4266], ["Ga", 0.1667, 0.6667, 0.3891], ["Ga", 0.3333, 1.0, 0.3891], ["Ga", 0.1667, 0.1667, 0.3891], ["Ga", 0.3333, 0.5, 0.3891], ["Ga", 0.5, 0.8333, 0.3891], ["Ga", 0.5, 0.3333, 0.3891], ["Ga", 0.6667, 0.6667, 0.3891], ["Ga", 0.8333, 1.0, 0.3891], ["Ga", 0.6667, 0.1667, 0.3891], ["Ga", 0.8333, 0.5, 0.3891], ["Ga", 0.0, 0.8333, 0.3891], ["Ga", 1.0, 0.3333, 0.3891], ["N", 0.0, 0.5, 0.3768], ["N", 0.1667, 0.8333, 0.3768], ["N", 0.0, 0.0, 0.3768], ["N", 0.1667, 0.3333, 0.3768], ["N", 0.3333, 0.6667, 0.3768], ["N", 0.3333, 0.1667, 0.3768], ["N", 0.5, 0.5, 0.3768], ["N", 0.6667, 0.8333, 0.3768], ["N", 0.5, 0.0, 0.3768], ["N", 0.6667, 0.3333, 0.3768], ["N", 0.8333, 0.6667, 0.3768], ["N", 0.8333, 0.1667, 0.3768], ["Ga", 0.0, 0.5, 0.3392], ["Ga", 0.1667, 0.8333, 0.3392], ["Ga", 0.0, 0.0, 0.3392], ["Ga", 0.1667, 0.3333, 0.3392], ["Ga", 0.3333, 0.6667, 0.3392], ["Ga", 0.3333, 0.1667, 0.3392], ["Ga", 0.5, 0.5, 0.3392], ["Ga", 0.6667, 0.8333, 0.3392], ["Ga", 0.5, 0.0, 0.3392], ["Ga", 0.6667, 0.3333, 0.3392], ["Ga", 0.8333, 0.6667, 0.3392], ["Ga", 0.8333, 0.1667, 0.3392], ["N", 0.1667, 0.6667, 0.3269], ["N", 0.3333, 1.0, 0.3269], ["N", 0.1667, 0.1667, 0.3269], ["N", 0.3333, 0.5, 0.3269], ["N", 0.5, 0.8333, 0.3269], ["N", 0.5, 0.3333, 0.3269], ["N", 0.6667, 0.6667, 0.3269], ["N", 0.8333, 1.0, 0.3269], ["N", 0.6667, 0.1667, 0.3269], ["N", 0.8333, 0.5, 0.3269], ["N", 0.0, 0.8333, 0.3269], ["N", 1.0, 0.3333, 0.3269], ["H", 0.3333, 1.0, 0.3073], ["H", 0.1667, 0.1667, 0.3073], ["H", 0.3333, 0.5, 0.3073], ["H", 0.5, 0.8333, 0.3073], ["H", 0.6667, 0.6667, 0.3073], ["H", 0.6667, 0.1667, 0.3073], ["H", 0.8333, 0.5, 0.3073], ["H", 0.0, 0.8333, 0.3073], ["H", 1.0, 0.3333, 0.3073], ["Ga", 0.0207, 0.5024, 0.0008], ["Ga", 0.1678, 0.8417, 0.9985], ["Ga", 0.9938, 0.997, 0.999], ["Ga", 0.1771, 0.3326, 0.9965], ["Ga", 0.3114, 0.6578, 0.0014], ["Ga", 0.3384, 0.1738, 0.0077], ["Ga", 0.5076, 0.5231, 0.0011], ["Ga", 0.6475, 0.8106, 0.0016], ["Ga", 0.4976, 0.9938, 0.9976], ["Ga", 0.6669, 0.3297, 0.9975], ["Ga", 0.8416, 0.6679, 0.9988], ["Ga", 0.8317, 0.1653, 0.9997], ["N", 0.1633, 0.6789, 0.0149], ["N", 0.338, 0.0049, 0.0121], ["N", 0.1654, 0.1648, 0.0124], ["N", 0.3316, 0.5003, 0.0123], ["N", 0.4878, 0.8241, 0.012], ["N", 0.5054, 0.3465, 0.011], ["N", 0.6795, 0.6664, 0.015], ["N", 0.8208, 0.9899, 0.011], ["N", 0.6626, 0.1635, 0.0119], ["N", 0.8412, 0.4957, 0.0098], ["N", 0.0015, 0.8367, 0.0122], ["N", 0.0077, 0.3287, 0.0115], ["Ga", 0.166, 0.6685, 0.0511], ["Ga", 0.3337, 0.9976, 0.0501], ["Ga", 0.1638, 0.1665, 0.0502], ["Ga", 0.3322, 0.4994, 0.0498], ["Ga", 0.4982, 0.8327, 0.0497], ["Ga", 0.504, 0.3379, 0.0501], ["Ga", 0.6694, 0.6673, 0.0511], ["Ga", 0.8313, 0.9984, 0.0491], ["Ga", 0.6659, 0.166, 0.0491], ["Ga", 0.8349, 0.4999, 0.0485], ["Ga", 0.0001, 0.8334, 0.0492], ["Ga", 0.0012, 0.3325, 0.0492], ["N", 0.0, 0.5, 0.0621], ["N", 0.1667, 0.8333, 0.0621], ["N", 0.0, 0.0, 0.0621], ["N", 0.1667, 0.3333, 0.0621], ["N", 0.3333, 0.6667, 0.0621], ["N", 0.3333, 0.1667, 0.0621], ["N", 0.5, 0.5, 0.0621], ["N", 0.6667, 0.8333, 0.0621], ["N", 0.5, 0.0, 0.0621], ["N", 0.6667, 0.3333, 0.0621], ["N", 0.8333, 0.6667, 0.0621], ["N", 0.8333, 0.1667, 0.0621], ["Ga", 0.0, 0.5, 0.0997], ["Ga", 0.1667, 0.8333, 0.0997], ["Ga", 0.0, 0.0, 0.0997], ["Ga", 0.1667, 0.3333, 0.0997], ["Ga", 0.3333, 0.6667, 0.0997], ["Ga", 0.3333, 0.1667, 0.0997], ["Ga", 0.5, 0.5, 0.0997], ["Ga", 0.6667, 0.8333, 0.0997], ["Ga", 0.5, 0.0, 0.0997], ["Ga", 0.6667, 0.3333, 0.0997], ["Ga", 0.8333, 0.6667, 0.0997], ["Ga", 0.8333, 0.1667, 0.0997], ["N", 0.1667, 0.6667, 0.112], ["N", 0.3333, 1.0, 0.112], ["N", 0.1667, 0.1667, 0.112], ["N", 0.3333, 0.5, 0.112], ["N", 0.5, 0.8333, 0.112], ["N", 0.5, 0.3333, 0.112], ["N", 0.6667, 0.6667, 0.112], ["N", 0.8333, 1.0, 0.112], ["N", 0.6667, 0.1667, 0.112], ["N", 0.8333, 0.5, 0.112], ["N", 0.0, 0.8333, 0.112], ["N", 1.0, 0.3333, 0.112], ["Ga", 0.1667, 0.6667, 0.1496], ["Ga", 0.3333, 1.0, 0.1496], ["Ga", 0.1667, 0.1667, 0.1496], ["Ga", 0.3333, 0.5, 0.1496], ["Ga", 0.5, 0.8333, 0.1496], ["Ga", 0.5, 0.3333, 0.1496], ["Ga", 0.6667, 0.6667, 0.1496], ["Ga", 0.8333, 1.0, 0.1496], ["Ga", 0.6667, 0.1667, 0.1496], ["Ga", 0.8333, 0.5, 0.1496], ["Ga", 0.0, 0.8333, 0.1496], ["Ga", 1.0, 0.3333, 0.1496], ["N", 0.0, 0.5, 0.1619], ["N", 0.1667, 0.8333, 0.1619], ["N", 0.0, 0.0, 0.1619], ["N", 0.1667, 0.3333, 0.1619], ["N", 0.3333, 0.6667, 0.1619], ["N", 0.3333, 0.1667, 0.1619], ["N", 0.5, 0.5, 0.1619], ["N", 0.6667, 0.8333, 0.1619], ["N", 0.5, 0.0, 0.1619], ["N", 0.6667, 0.3333, 0.1619], ["N", 0.8333, 0.6667, 0.1619], ["N", 0.8333, 0.1667, 0.1619], ["Ga", 0.0, 0.5, 0.1994], ["Ga", 0.1667, 0.8333, 0.1994], ["Ga", 0.0, 0.0, 0.1994], ["Ga", 0.1667, 0.3333, 0.1994], ["Ga", 0.3333, 0.6667, 0.1994], ["Ga", 0.3333, 0.1667, 0.1994], ["Ga", 0.5, 0.5, 0.1994], ["Ga", 0.6667, 0.8333, 0.1994], ["Ga", 0.5, 0.0, 0.1994], ["Ga", 0.6667, 0.3333, 0.1994], ["Ga", 0.8333, 0.6667, 0.1994], ["Ga", 0.8333, 0.1667, 0.1994], ["N", 0.1667, 0.6667, 0.2117], ["N", 0.3333, 1.0, 0.2117], ["N", 0.1667, 0.1667, 0.2117], ["N", 0.3333, 0.5, 0.2117], ["N", 0.5, 0.8333, 0.2117], ["N", 0.5, 0.3333, 0.2117], ["N", 0.6667, 0.6667, 0.2117], ["N", 0.8333, 1.0, 0.2117], ["N", 0.6667, 0.1667, 0.2117], ["N", 0.8333, 0.5, 0.2117], ["N", 0.0, 0.8333, 0.2117], ["N", 1.0, 0.3333, 0.2117], ["H", 0.3333, 1.0, 0.2313], ["H", 0.1667, 0.1667, 0.2313], ["H", 0.3333, 0.5, 0.2313], ["H", 0.5, 0.8333, 0.2313], ["H", 0.6667, 0.6667, 0.2313], ["H", 0.6667, 0.1667, 0.2313], ["H", 0.8333, 0.5, 0.2313], ["H", 0.0, 0.8333, 0.2313], ["H", 1.0, 0.3333, 0.2313], ["O", 0.9273, 0.2131, 0.5721], ["Sr", 0.7096, 0.4199, 0.7706], ["Sr", 0.4461, 0.4086, 0.7177], ["O", 0.2926, 0.5877, 0.574], ["O", 0.5684, 0.6165, 0.8425], ["O", 0.4324, 0.0747, 0.8273], ["Sr", 0.8049, 0.3073, 0.718], ["Sr", 0.0031, 0.2021, 0.9389], ["O", 0.0468, 0.4557, 0.631], ["Sr", 0.2827, 0.2324, 0.6536], ["O", 0.1696, 0.3334, 0.6824], ["O", 0.6281, 0.3014, 0.963], ["Sr", 0.6512, 0.8476, 0.8294], ["O", 0.8609, 0.148, 0.7423], ["O", 0.1625, 0.5553, 0.973], ["O", 0.3944, 0.1109, 0.6262], ["O", 0.2258, 0.5752, 0.8471], ["Sr", 0.4112, 0.9212, 0.9156], ["O", 0.7369, 0.7964, 0.6263], ["Sr", 0.0121, 0.1173, 0.8218], ["Sr", 0.223, 0.0748, 0.9462], ["Sr", 0.0632, 0.9608, 0.8798], ["Sr", 0.7694, 0.0378, 0.8827], ["Mg", 0.6569, 0.1468, 0.9511], ["O", 0.589, 0.6371, 0.9124], ["Sr", 0.4419, 0.9599, 0.786], ["Sr", 0.6613, 0.5002, 0.9392], ["O", 0.2317, 0.1987, 0.7453], ["Sr", 0.0895, 0.3039, 0.7585], ["O", 0.0844, 0.0068, 0.792], ["O", 0.6108, 0.336, 0.7306], ["Sr", 0.3383, 0.1845, 0.7911], ["O", 0.3565, 0.4423, 0.6248], ["O", 0.1798, 0.8612, 0.9637], ["O", 0.7244, 0.1185, 0.6282], ["Sr", 0.508, 0.0126, 0.599], ["O", 0.5878, 0.546, 0.5738], ["O", 0.9635, 0.876, 0.732], ["O", 0.2522, 0.8773, 0.5739], ["O", 0.9299, 0.0043, 0.9106], ["Sr", 0.8369, 0.6265, 0.7166], ["Sr", 0.4141, 0.1072, 0.7149], ["Sr", 0.295, 0.8306, 0.8437], ["O", 0.8327, 0.1854, 0.9653], ["Sr", 0.7087, 0.3096, 0.8928], ["O", 0.9347, 0.5231, 0.7469], ["Sr", 0.766, 0.9089, 0.7262], ["O", 0.5521, 0.6667, 0.9732], ["Mg", 0.9287, 0.5418, 0.6462], ["O", 0.1728, 0.0059, 0.6783], ["O", 0.2966, 0.217, 0.5736], ["O", 0.6172, 0.2467, 0.5734], ["O", 0.0554, 0.7609, 0.8607], ["O", 0.7496, 0.4559, 0.625], ["Sr", 0.7533, 0.6424, 0.8749], ["Sr", 0.2658, 0.5387, 0.6548], ["O", 0.5384, 0.0449, 0.685], ["O", 0.933, 0.2488, 0.7984], ["Sr", 0.6294, 0.9235, 0.6579], ["Sr", 0.1664, 0.6965, 0.7565], ["O", 0.8497, 0.5412, 0.9092], ["Sr", 0.9523, 0.228, 0.6559], ["O", 0.9572, 0.915, 0.5732], ["Sr", 0.0513, 0.5043, 0.8093], ["O", 0.6206, 0.3874, 0.858], ["O", 0.9658, 0.5499, 0.5732], ["O", 0.2854, 0.9528, 0.7536], ["O", 0.2573, 0.5361, 0.7773], ["Mg", 0.1204, 0.9852, 0.7553], ["Sr", 0.7094, 0.2559, 0.8272], ["Sr", 0.8279, 0.6686, 0.6], ["O", 0.8612, 0.4626, 0.6809], ["Sr", 0.5075, 0.3453, 0.602], ["O", 0.1802, 0.753, 0.8022], ["O", 0.655, 0.103, 0.9152], ["O", 0.861, 0.2814, 0.8667], ["Sr", 0.4227, 0.6391, 0.8786], ["O", 0.6332, 0.8989, 0.7842], ["O", 0.3943, 0.7825, 0.6329], ["Sr", 0.1698, 0.007, 0.5995], ["O", 0.244, 0.649, 0.9119], ["Sr", 0.5062, 0.6734, 0.6028], ["Sr", 0.9467, 0.8904, 0.6542], ["O", 0.9953, 0.0158, 0.9644], ["O", 0.4982, 0.9742, 0.9631], ["Sr", 0.3061, 0.9231, 0.6574], ["O", 0.054, 0.1192, 0.6265], ["Sr", 0.8343, 0.0048, 0.5995], ["Sr", 0.3505, 0.5672, 0.9439], ["Sr", 0.3905, 0.1964, 0.8602], ["O", 0.0347, 0.7443, 0.6319], ["O", 0.8416, 0.6712, 0.9637], ["Sr", 0.047, 0.6483, 0.9416], ["O", 0.2479, 0.2433, 0.8343], ["Sr", 0.1689, 0.3347, 0.5951], ["O", 0.2933, 0.0557, 0.9029], ["O", 0.8491, 0.0005, 0.6826], ["Sr", 0.5181, 0.6442, 0.7693], ["O", 0.8174, 0.5222, 0.8149], ["O", 0.6416, 0.1863, 0.7834], ["Sr", 0.6287, 0.2723, 0.6595], ["O", 0.6226, 0.6483, 0.7305], ["O", 0.5143, 0.4455, 0.7944], ["O", 0.5255, 0.8744, 0.8669], ["O", 0.8678, 0.9171, 0.8503], ["O", 0.2302, 0.3237, 0.9624], ["Mg", 0.6296, 0.4931, 0.8255], ["Sr", 0.0803, 0.1075, 0.7057], ["Sr", 0.7805, 0.8391, 0.9424], ["O", 0.6213, 0.8861, 0.5729], ["Sr", 0.169, 0.6718, 0.6015], ["O", 0.4597, 0.2943, 0.6829], ["Sr", 0.8354, 0.3345, 0.5988], ["Sr", 0.0472, 0.5459, 0.8772], ["Sr", 0.9893, 0.7832, 0.8147], ["Sr", 0.3343, 0.4739, 0.82], ["Mg", 0.7696, 0.116, 0.7758]]}, "definitions": "The barrier for holes is the channel's valence edge less the insulator's, and that for electrons is the insulator's conduction edge less the channel's. By our own rule, the glass's valence edge passes over one filled level for every 20 anions, which in oxides usually puts it 0.2 to 0.7 eV under the highest, and with nitrogen can put it further. Its conduction edge passes over up to as many empty levels that are spread over fewer than ten atoms.", "run_times": ["r²SCAN and HSE06 on the channel's crystal (4 atoms): 11 s on 16 vCPUs (Intel Xeon).", "melt, quench and vibrations of the glass with PET-MAD, 6 runs (102 atoms): 894 to 1,882 s each on 4 vCPUs (AMD EPYC, Intel Xeon).", "r²SCAN relaxation of the glass in the DFT code, 6 runs (102 atoms): 158 to 782 s each on 16 vCPUs (Intel Xeon).", "levels of the glass in the DFT code, once with HSE06 and twice with dielectric-dependent PBE0, 6 runs (102 atoms): 407 to 656 s each on 16 vCPUs (Intel Xeon).", "melt and quench of the insulator on the channel with PET-MAD, 10 runs (285 atoms): 1,253 to 2,667 s each on 16 vCPUs (AMD EPYC).", "r²SCAN relaxation of the stack in the DFT code, 10 runs (375 atoms): 675 to 1,711 s each on 16 vCPUs (Intel Xeon)."]}